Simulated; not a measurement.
{"formula": "CaY3", "space_group": "P-6m2", "property": "magnetic ground state among collinear orders", "method": {"name": "r²SCAN", "program": "dft", "known_error": "On metals with no moment on V to Ni or in an f shell in our tests, it told rightly whether a magnet has a net moment or is an antiferromagnet in 4 of 7, gave moments to 7 of 18 that have no magnetic order, and made weak magnets' moments several times too large. Its competing phases and elements may have used any of our builds. Put on one zero, their energies agreed within 0.13 meV per atom in nine of ten, but about one magnetic run in fifty ended in another state."}, "notes": ["The moments are spins alone, and a site's is that within a sphere whose radius is about 0.4 of its atom's shortest bond.", "A label such as Y1 counts that element's sites, in the structure's order.", "r²SCAN can give a metal moments that are too large, or that the real one lacks, and can choose the wrong order."], "caution": "Some of these results are doubtful; see the notes after them.", "structure": {"cell": {"a": 3.678, "c": 12.05}, "sites": [["Ca", "1a", 0, 0, 0], ["Y", "1b", 0, 0, 0.5], ["Y", "2h", "1/3", "2/3", 0.2625]], "relaxed_in": "r²SCAN", "starting_structure": "a calculated one from the Alexandria database"}, "values": {"magnetic_order": "ferrimagnetic", "kind_of_order_is_decided_in_this_method": false, "net_moment_μB_per_formula_unit": 0.24, "magnetisation_T": 0.02, "site_moments_μB": {"Ca": -0.13, "Y1": 0.21, "Y2": [0.34, -0.28]}, "spin_polarisation_at_fermi_level_percent": -20, "list_of_orders": [{"order": "the ground state's order (spins opposed in half of the Y1–Y2 pairs at 3.59 Å and all of the Y2–Y2 pairs at 6.27 Å)", "energy_meV_per_magnetic_atom": -6.4}, {"order": "parallel spins (0.4 μB on Y)", "energy_meV_per_magnetic_atom": 0}, {"order": "spins opposed in none of the Y1–Y2 pairs at 3.59 Å and all of the Y2–Y2 pairs at 6.27 Å", "energy_meV_per_magnetic_atom": 13.4}]}, "ground_state": {"method": "r²SCAN", "program": "dft", "energy_above_hull_meV_per_atom": 39}, "notes_on_the_results": {"notes": ["By their coarse meshes of k-points, the list's energies can be several meV off.", "The polarisation is averaged over about 0.1 eV, and is negative since it favours the minority spin.", "The magnetic order is undecided, since most of the net moment is that of Y spins, alone or in chains or layers, on which the other spins' couplings largely cancel, and no order was obtained that differs only in that these alternate. The values are for the one that ends lowest. Spins are opposed in half of the Y1–Y2 pairs at 3.56 Å and in none of the Y1–Y1 pairs at 3.68 Å.", "This is the lowest state found from 12 collinear starts. The list's distances and energies, per Y, are from rougher runs with fewer k-points, on the structure relaxed from parallel spins. With the two compared states relaxed and with the full k-points, this state lies 7.6 meV per Y below parallel spins. The list leaves out the state without moments, which lies at +56."]}}